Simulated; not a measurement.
{"material": "Hf0.5Zr0.5O2 with Si on 3.12% of the cation sites and Ce on 3.12% of the cation sites, stress-free", "wanted": "its permittivity, stiffness and piezoelectric constants", "series": ["Fluorite oxides with 1 Si on cation sites and 1 Ce on cation sites, in a cell of 32 formula units, stress-free: the host changes", "Hf0.5Zr0.5O2 with 1 Si on cation sites and 1 X on cation sites, in a cell of 32 formula units, stress-free: the element X changes", "Hf0.5Zr0.5O2 with n Si on cation sites and n Ce on cation sites, in a cell of 32 formula units, stress-free: the number n changes"], "method": "Plane-wave PAW DFT in our DFT code, at 0 K, in a neutral periodic cell of 32 formula units, Hf15Zr15SiCeO64, with a smooth cutoff centred at 570 eV (510 in HSE06). Structures were searched with the learned potential PET-MAD, and relaxed on the forces of r²SCAN+rVV10. The cations are in one fixed quasi-random arrangement. The search for the tetragonal phase leans against forms in which Hf and Zr lose their eighth bond, so such a form can lie lower. The cell's edges are relaxed and its angles held, but for the monoclinic one. Values in r²SCAN, PBEsol, LDA and HSE06 are each relaxed again in that functional, on its own lattice. Gaps are between the last filled and the first empty level on four k-points that include Γ, after a search for lower electronic states. Optical permittivities and Born charges are by perturbation theory, on k-points that our DFT code refines. The ions' harmonic response, the stiffness and the Berry phases are by finite differences on the k-point (¼, ¼, ¼), and in HSE06 on those four points.", "definitions": "Permittivities are relative and at fixed strain, stiffnesses are at fixed field, and piezoelectric constants are the proper ones. All are those of one domain, with no part from moving walls, hopping defects or a change of phase. Axes 1, 2 and 3 are x, y and z, which lie along or near each cell's a, b and c. In the polar phase a is the long axis, and c points along the polarisation as counted from the fluorite structure. The tetragonal phase has a cell like the fluorite's, and its fourfold axis is that of its largest shift, which is usually a. d33f is along c, with the plane across it clamped. A mean is a third of the trace. The effective polar frequency is that at which one vibration with all the Born charges' strength would give the ions' part of the permittivity. The shifts are means along axis 3, for a field or a strain along it, and linearity is tested only there. Coordinations are Hoppe's effective ones.", "known_errors": ["Mean errors of r²SCAN+rVV10 against measurements at room temperature, with marks that were set beforehand: monoclinic and polar fluorites' static permittivity, 17% on 4 values (mark 25%); bulk yttria-stabilised zirconia's static permittivity, 21% on 4 values (mark 20%) and 44% on 1 change with doping, which misses; doped tetragonal and cubic films' static permittivity, 41% on 6 values (mark 25%), which misses; yttria-stabilised zirconia's optical permittivity, 9% on 1 value (mark 10%).", "For HfO2 and its alloys alone, the sizes were off by these amounts: static permittivity −31 to +145% (8 values).", "For ZrO2 and its alloys alone, the sizes were off by these amounts: static permittivity −11 to +27% (6 values); optical permittivity +9% (1 value).", "Laboratories differ by up to about half on these permittivities. Stiffnesses, piezoelectric constants, strained films and uncompensated vacancies weren't checked against measurements.", "Against denser k-meshes, in one or two doped cells, the semilocal permittivities, stiffnesses and e33 moved by 0.2% at most, and the shears' e by under 2%, but the one k-point splits tetragonal HfO2's two equal principal values by up to 6%.", "In 16 polar cells VASP, along our DFT code's patterns of shifts, differed on average by 2.9% in the ions' part of ε33, 3.7% in e33 and 0.6% in C33.", "In 3 doped hafnias, the standard deviation between two or three quasi-random arrangements was 0 to 2% in the monoclinic phase's mean static permittivity, 1 to 5% in the polar one's, 18 to 39% in the tetragonal one's and 7 to 43% in e33.", "In 5 doped zirconias, the standard deviation between two or three quasi-random arrangements was 0 to 1% in the monoclinic phase's mean static permittivity, 1 to 10% in the polar one's, 2 to 7% in the tetragonal one's and 3 to 32% in e33."], "doubts": ["Some of these results are doubtful; see the notes after them."], "phases": {"polar orthorhombic (Pca2₁)": {"mean_static_permittivity": {"r²SCAN+rVV10": 23.5, "r²SCAN": 24.4, "PBEsol": 24.9, "LDA": 23.4, "HSE06": 23.5}, "static_permittivity_11_22_33": {"r²SCAN+rVV10": [20.6, 24.8, 25.2], "r²SCAN": [21.2, 25.8, 26.2], "PBEsol": [21.8, 26.7, 26.2], "LDA": [20.6, 25.0, 24.5], "HSE06": [20.3, 24.8, 25.5]}, "mean_optical_permittivity": {"r²SCAN+rVV10": 4.94, "r²SCAN": 4.92, "PBEsol": 5.39, "LDA": 5.39, "HSE06": 4.56}, "e33_C_per_m2": {"r²SCAN+rVV10": -1.37, "r²SCAN": -1.18, "PBEsol": -1.29, "LDA": -1.54, "HSE06": -1.14}, "e31_C_per_m2": {"r²SCAN+rVV10": -1.48, "r²SCAN": -1.76, "PBEsol": -1.41, "LDA": -1.11, "HSE06": -1.87}, "e32_C_per_m2": {"r²SCAN+rVV10": -1.61, "r²SCAN": -1.61, "PBEsol": -1.54, "LDA": -1.51, "HSE06": -1.56}, "e15_C_per_m2": {"r²SCAN+rVV10": -0.15, "r²SCAN": -0.2, "PBEsol": -0.15, "LDA": -0.08, "HSE06": -0.24}, "e24_C_per_m2": {"r²SCAN+rVV10": 0.74, "r²SCAN": 0.75, "PBEsol": 0.78, "LDA": 0.79, "HSE06": 0.67}, "d33_pm_per_V": {"r²SCAN+rVV10": -2.1, "r²SCAN": -1.3, "PBEsol": -2.0, "LDA": -3.0, "HSE06": -1.1}, "d31_pm_per_V": {"r²SCAN+rVV10": -2.2, "r²SCAN": -3.6, "PBEsol": -2.2, "LDA": -0.8, "HSE06": -4.1}, "d32_pm_per_V": {"r²SCAN+rVV10": -2.6, "r²SCAN": -2.5, "PBEsol": -2.6, "LDA": -2.5, "HSE06": -2.1}, "d15_pm_per_V": {"r²SCAN+rVV10": -1.6, "r²SCAN": -2.4, "PBEsol": -1.7, "LDA": -0.8, "HSE06": -2.8}, "d24_pm_per_V": {"r²SCAN+rVV10": 8.4, "r²SCAN": 8.7, "PBEsol": 9.7, "LDA": 9.1, "HSE06": 7.6}, "d33f_pm_per_V": {"r²SCAN+rVV10": -3.74, "r²SCAN": -3.21, "PBEsol": -3.64, "LDA": -4.21, "HSE06": -3.0}, "C11_C22_C33_GPa": {"r²SCAN+rVV10": [381, 385, 369], "r²SCAN": [358, 383, 371], "PBEsol": [366, 370, 355], "LDA": [401, 389, 367], "HSE06": [353, 394, 382]}, "C23_C13_C12_GPa": {"r²SCAN+rVV10": [131, 115, 150], "r²SCAN": [131, 107, 139], "PBEsol": [129, 115, 147], "LDA": [136, 130, 165], "HSE06": [133, 104, 137]}, "C44_C55_C66_GPa": {"r²SCAN+rVV10": [89, 89, 124], "r²SCAN": [87, 83, 118], "PBEsol": [82, 83, 118], "LDA": [88, 92, 127], "HSE06": [89, 82, 119]}, "Hill_bulk_and_shear_moduli_GPa": {"r²SCAN+rVV10": [214, 108], "r²SCAN": [207, 105], "PBEsol": [208, 102], "LDA": [224, 108], "HSE06": [208, 106]}, "gap_eV": {"r²SCAN+rVV10": 2.32, "r²SCAN": 2.28, "PBEsol": 2.05, "LDA": 2.11, "HSE06": 4.08}, "lattice_constants_A": {"r²SCAN+rVV10": [5.251, 5.036, 5.074], "r²SCAN": [5.267, 5.048, 5.09], "PBEsol": [5.243, 5.031, 5.067], "LDA": [5.198, 4.994, 5.024], "HSE06": [5.257, 5.042, 5.083]}, "what_explains_them_in_r²SCAN+rVV10": {"volume_per_cation_site_A3": 33.54, "density_g_per_cm3": 8.103, "by_element": {"Si": {"coordination": 4.7, "bond_A": 1.761, "bader_charge_e": 3.27, "mean_born_charge_e": 4.09, "shift_against_O_pm_per_MV_per_cm": 0.01, "shift_against_O_pm_per_percent_of_strain": -1.33}, "Hf": {"coordination": 6.7, "bond_A": 2.129, "bader_charge_e": 2.73, "mean_born_charge_e": 5.25, "shift_against_O_pm_per_MV_per_cm": 0.79, "shift_against_O_pm_per_percent_of_strain": -0.93}, "Zr": {"coordination": 6.7, "bond_A": 2.146, "bader_charge_e": 2.69, "mean_born_charge_e": 5.34, "shift_against_O_pm_per_MV_per_cm": 0.88, "shift_against_O_pm_per_percent_of_strain": -1.04}, "Ce": {"coordination": 6.7, "bond_A": 2.263, "bader_charge_e": 2.41, "mean_born_charge_e": 5.51, "shift_against_O_pm_per_MV_per_cm": 1.23, "shift_against_O_pm_per_percent_of_strain": -1.78}, "O": {"coordination": 3.3, "bond_A": 2.115, "bader_charge_e": -1.36, "mean_born_charge_e": -2.63}}, "largest_shear_stress_that_the_held_shape_leaves_GPa": 1.1, "anions'_mean_polar_shift_A": 0.272, "effective_polar_frequency_per_cm": 305, "ions'_part_of_the_permittivity_33": {"linear": 20.4, "between fields of ±1 MV/cm": 20.4}, "with_the_ions_clamped": {"e33_C_per_m2": 0.59, "C33_GPa": 430}, "ions'_part_of_e33_C_per_m2": {"linear": -1.96, "between strains of ±0.5%": -1.97}}}, "tetragonal (P4₂/nmc)": {"mean_static_permittivity": {"r²SCAN+rVV10": 38.8, "r²SCAN": 39.8, "PBEsol": 40.4, "LDA": 41.7, "HSE06": 29.1}, "static_permittivity's_principal_values": {"r²SCAN+rVV10": [19.7, 42.0, 54.9], "r²SCAN": [19.8, 43.2, 56.5], "PBEsol": [21.1, 43.3, 56.9], "LDA": [21.5, 45.4, 58.3], "HSE06": [19.3, 32.3, 35.8]}, "mean_optical_permittivity": {"r²SCAN+rVV10": 4.92, "r²SCAN": 4.9, "PBEsol": 5.37, "LDA": 5.38, "HSE06": 4.54}, "Hill_bulk_and_shear_moduli_GPa": {"r²SCAN+rVV10": [204, 50]}, "gap_eV": {"r²SCAN+rVV10": 2.46, "r²SCAN": 2.42, "PBEsol": 2.17, "LDA": 2.29, "HSE06": 4.2}, "lattice_constants_A": {"r²SCAN+rVV10": [5.216, 5.075, 5.075], "r²SCAN": [5.239, 5.086, 5.087], "PBEsol": [5.203, 5.069, 5.069], "LDA": [5.141, 5.031, 5.028], "HSE06": [5.226, 5.092, 5.076]}, "share_of_Hf_and_Zr_with_eight_bonds_of_those_that_vacancies_allow": {"r²SCAN+rVV10": 0.63, "r²SCAN": 0.57, "PBEsol": 0.6, "LDA": 0.73, "HSE06": 0.37}, "what_explains_them_in_r²SCAN+rVV10": {"volume_per_cation_site_A3": 33.59, "density_g_per_cm3": 8.092, "by_element": {"Si": {"coordination": 4.0, "bond_A": 1.666, "bader_charge_e": 3.31, "mean_born_charge_e": 3.84, "shift_against_O_pm_per_MV_per_cm": -0.44}, "Hf": {"coordination": 6.5, "bond_A": 2.128, "bader_charge_e": 2.74, "mean_born_charge_e": 5.28, "shift_against_O_pm_per_MV_per_cm": 3.16}, "Zr": {"coordination": 6.5, "bond_A": 2.143, "bader_charge_e": 2.7, "mean_born_charge_e": 5.38, "shift_against_O_pm_per_MV_per_cm": 1.6}, "Ce": {"coordination": 7.7, "bond_A": 2.309, "bader_charge_e": 2.42, "mean_born_charge_e": 5.3, "shift_against_O_pm_per_MV_per_cm": 2.8}, "O": {"coordination": 3.1, "bond_A": 2.109, "bader_charge_e": -1.36, "mean_born_charge_e": -2.64}}, "largest_shear_stress_that_the_held_shape_leaves_GPa": 0.7, "anions'_mean_tetragonal_shift_along_a_b_c_A": [0.29, 0.06, 0.03], "effective_polar_frequency_per_cm": 225, "ions'_part_of_the_permittivity_33": {"linear": 48.0, "between fields of ±1 MV/cm": 54.4}}}, "monoclinic (P2₁/c)": {"mean_static_permittivity": {"r²SCAN+rVV10": 18.5, "r²SCAN": 18.9, "PBEsol": 19.3, "LDA": 18.5, "HSE06": 18.2}, "static_permittivity's_principal_values": {"r²SCAN+rVV10": [15.6, 18.8, 21.0], "r²SCAN": [15.9, 19.2, 21.4], "PBEsol": [16.4, 19.7, 22.0], "LDA": [15.6, 18.8, 20.9], "HSE06": [15.5, 18.5, 20.5]}, "mean_optical_permittivity": {"r²SCAN+rVV10": 4.72, "r²SCAN": 4.7, "PBEsol": 5.13, "LDA": 5.14, "HSE06": 4.37}, "Hill_bulk_and_shear_moduli_GPa": {"r²SCAN+rVV10": [213, 89]}, "gap_eV": {"r²SCAN+rVV10": 2.46, "r²SCAN": 2.43, "PBEsol": 2.19, "LDA": 2.25, "HSE06": 4.24}, "lattice_constants_A": {"r²SCAN+rVV10": [5.341, 5.147, 5.168], "r²SCAN": [5.357, 5.162, 5.177], "PBEsol": [5.326, 5.139, 5.171], "LDA": [5.275, 5.094, 5.137], "HSE06": [5.349, 5.163, 5.165]}, "what_explains_them_in_r²SCAN+rVV10": {"angles_deg": [90.0, 90.0, 99.7], "volume_per_cation_site_A3": 35.01, "density_g_per_cm3": 7.764, "by_element": {"Si": {"coordination": 4.0, "bond_A": 1.673, "bader_charge_e": 3.28, "mean_born_charge_e": 3.89, "shift_against_O_pm_per_MV_per_cm": 0.21}, "Hf": {"coordination": 6.7, "bond_A": 2.127, "bader_charge_e": 2.72, "mean_born_charge_e": 5.18, "shift_against_O_pm_per_MV_per_cm": 0.54}, "Zr": {"coordination": 6.6, "bond_A": 2.134, "bader_charge_e": 2.68, "mean_born_charge_e": 5.25, "shift_against_O_pm_per_MV_per_cm": 0.54}, "Ce": {"coordination": 6.5, "bond_A": 2.241, "bader_charge_e": 2.41, "mean_born_charge_e": 5.43, "shift_against_O_pm_per_MV_per_cm": 0.58}, "O": {"coordination": 3.2, "bond_A": 2.107, "bader_charge_e": -1.36, "mean_born_charge_e": -2.59}}, "largest_shear_stress_that_the_held_shape_leaves_GPa": 1.6, "effective_polar_frequency_per_cm": 347, "ions'_part_of_the_permittivity_33": {"linear": 14.0, "between fields of ±1 MV/cm": 14.1}}}}, "changes": {"from": "Hf0.5Zr0.5O2, stress-free", "the polar phase's mean static permittivity": {"r²SCAN+rVV10": 0.6, "r²SCAN": 0.8, "PBEsol": 0.7, "LDA": 0.7, "HSE06": 0.8, "methods_agree_on_the_sign": "yes"}, "the polar phase's e33, in C/m²": {"r²SCAN+rVV10": 0.15, "r²SCAN": 0.19, "PBEsol": 0.15, "LDA": 0.07, "HSE06": 0.21, "methods_agree_on_the_sign": "yes"}, "the polar phase's d33 with its plane clamped, in pm/V": {"r²SCAN+rVV10": 0.14, "r²SCAN": 0.27, "PBEsol": 0.18, "LDA": -0.05, "HSE06": 0.32, "methods_agree_on_the_sign": "too close to tell"}, "the tetragonal phase's mean static permittivity": {"r²SCAN+rVV10": -21.4, "r²SCAN": -37.5, "PBEsol": -23.0, "LDA": -4.5, "HSE06": -33.8, "methods_agree_on_the_sign": "yes"}, "the monoclinic phase's mean static permittivity": {"r²SCAN+rVV10": 0.0, "r²SCAN": 0.1, "PBEsol": -0.1, "LDA": 0.0, "HSE06": 0.1, "methods_agree_on_the_sign": "too close to tell"}}, "r²SCAN+rVV10_structure_of_the_polar_phase": {"cell_A": [[10.502, 0.0, 0.0], [0.0, 10.072, 0.0], [0.0, 0.0, 10.148]], "fractional_positions": {"Si": "0.9732 0.0232 0.9558", "Hf": "0.9838 0.9880 0.5067; 0.0195 0.7594 0.2520; 0.9898 0.4947 0.4923; 0.0192 0.2691 0.7442; 0.7326 0.7592 0.5007; 0.7354 0.2536 0.4956; 0.5134 0.7615 0.7543; 0.5168 0.7549 0.2520; 0.4839 0.4883 0.0046; 0.4833 0.4888 0.4999; 0.5138 0.2579 0.7490; 0.2672 0.9851 0.2543; 0.2342 0.7594 0.0084; 0.2316 0.7576 0.5071; 0.2339 0.2509 0.9946", "Zr": "0.0160 0.7676 0.7631; 0.9849 0.4876 0.0040; 0.0144 0.2495 0.2486; 0.7600 0.9908 0.7506; 0.7743 0.9816 0.2485; 0.7382 0.7605 0.0086; 0.7661 0.4891 0.2506; 0.7373 0.2549 0.9982; 0.4841 0.9895 0.0050; 0.4840 0.9882 0.5007; 0.5178 0.2548 0.2499; 0.2654 0.9946 0.7544; 0.2669 0.4965 0.7523; 0.2641 0.4879 0.2499; 0.2339 0.2553 0.4991", "Ce": "0.7607 0.4998 0.7450", "O": "0.8740 0.8795 0.8912; 0.8801 0.8524 0.6341; 0.8706 0.8525 0.3845; 0.8747 0.8335 0.1398; 0.9371 0.5999 0.8303; 0.8234 0.5906 0.5510; 0.9382 0.5834 0.3106; 0.8127 0.5796 0.0638; 0.8751 0.3491 0.8741; 0.8879 0.3552 0.6165; 0.8682 0.3501 0.3719; 0.8833 0.3460 0.1238; 0.9390 0.0938 0.8096; 0.8154 0.0859 0.5675; 0.9373 0.0819 0.3204; 0.8357 0.0741 0.0474; 0.6141 0.8995 0.8771; 0.6303 0.8916 0.6268; 0.6192 0.8899 0.3765; 0.6327 0.8943 0.1279; 0.6882 0.6806 0.8218; 0.5738 0.6506 0.5812; 0.6839 0.6577 0.3227; 0.5684 0.6571 0.0739; 0.6110 0.3872 0.8796; 0.6286 0.3847 0.6189; 0.6169 0.3905 0.3748; 0.6342 0.3912 0.1248; 0.6862 0.1635 0.8136; 0.5665 0.1555 0.5687; 0.6895 0.1563 0.3151; 0.5754 0.1548 0.0703; 0.3631 0.8570 0.8791; 0.3819 0.8536 0.6288; 0.3671 0.8486 0.3778; 0.3878 0.8524 0.1278; 0.4382 0.5902 0.8246; 0.3219 0.5915 0.5731; 0.4349 0.5860 0.3207; 0.3173 0.5889 0.0726; 0.3651 0.3561 0.8758; 0.3831 0.3552 0.6258; 0.3664 0.3537 0.3753; 0.3852 0.3513 0.1239; 0.4336 0.0916 0.8219; 0.3158 0.0863 0.5691; 0.4368 0.0847 0.3190; 0.3165 0.0880 0.0721; 0.1021 0.9168 0.8972; 0.1309 0.8964 0.6356; 0.1187 0.8932 0.3860; 0.1464 0.8760 0.1434; 0.1866 0.6727 0.8232; 0.0680 0.6596 0.5780; 0.1825 0.6510 0.3337; 0.0714 0.6518 0.0765; 0.1187 0.4010 0.8718; 0.1358 0.3972 0.6213; 0.1155 0.3873 0.3709; 0.1344 0.3771 0.1214; 0.1874 0.1694 0.8087; 0.0654 0.1603 0.5661; 0.1846 0.1557 0.3146; 0.0619 0.1368 0.0414"}}, "notes_on_the_results": {"doubts": ["In every method the tetragonal cell has distorted with the cell's own period, and only 37 to 73% of the Hf and Zr that could have eight bonds keep them. That can halve its permittivity."]}, "run_times": ["one phase's search with PET-MAD, and its r²SCAN+rVV10 relaxations in our DFT code, 6 runs (96 atoms): 299 to 770 s each on 8 vCPUs (AMD EPYC).", "r²SCAN+rVV10 relaxations and responses to fields and strains, for 3 phases, in our DFT code (96 atoms): 5,923 s on 16 vCPUs (Intel Xeon).", "the phases relaxed again in r²SCAN, in our DFT code, with steps from PET-MAD (96 atoms): 125 s on 8 vCPUs (AMD EPYC).", "r²SCAN relaxations and responses to fields and strains, for 3 phases, in our DFT code (96 atoms): 1,907 s on 16 vCPUs (AMD EPYC).", "the phases relaxed again in PBEsol, in our DFT code, with steps from PET-MAD (96 atoms): 126 s on 8 vCPUs (AMD EPYC).", "PBEsol relaxations and responses to fields and strains, for 3 phases, in our DFT code (96 atoms): 2,212 s on 16 vCPUs (Intel Xeon).", "the phases relaxed again in LDA, in our DFT code, with steps from PET-MAD (96 atoms): 247 s on 8 vCPUs (AMD EPYC).", "LDA relaxations and responses to fields and strains, for 3 phases, in our DFT code (96 atoms): 3,403 s on 16 vCPUs (AMD EPYC).", "HSE06 relaxations and responses to fields and strains, for 3 phases, in our DFT code (96 atoms): 515 s on one H100."]}